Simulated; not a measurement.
{"formula": "RbH4Cl", "space_group": "Pmmn", "property": "refractive index and optical absorption", "method": {"name": "r²SCAN by independent particles, moved to HSE06's gap, without excitons, local fields, phonons or spin–orbit coupling", "program": "dft", "known_error": "In our tests on 54 crystals with direct gaps over 1.2 eV, it missed the refractive index measured below the gap by 3% on average, while Abbe numbers were about a quarter too high, and absorption near the edge was often only half the measured."}, "notes": ["The onsets rest on HSE06's gap, which is too narrow in such halides, and leave out excitons, which lower a real edge and so take back part of that error. In our tests on five, that gap lay from 1.5 eV under the measured edge of absorption to 0.3 above it.", "Coordinates of k are in the reciprocal axes of the conventional cell.", "The remaining notes are on the crystal's structure and ground state.", "The gap in r²SCAN is typically 20 to 30% too narrow, by our tests."], "structure": {"origin_choice": 2, "cell": {"a": 5.143, "b": 6.503, "c": 6.184}, "sites": [["Rb", "2a", 0.25, 0.25, 0.1765], ["H", "4e", 0.25, 0.0112, 0.6498], ["H", "4e", 0.25, 0.5598, 0.5547], ["Cl", "2b", 0.25, 0.75, 0.1414]], "relaxed_in": "r²SCAN", "starting_structure": "a calculated one from the Alexandria database"}, "values": {"refractive_index_at_long_wavelengths": 1.49, "electronic_permittivity": 2.21, "refractive_index_at_589_nm": 1.5, "refractive_index_at_589_nm_by_polarisation": {"along a": 1.48, "along b": 1.5, "along c": 1.52}, "birefringence_at_long_wavelengths": 0.039, "birefringence_at_589_nm": 0.041, "abbe_number": 48, "onset_of_direct_absorption_at_1_per_μm_eV": 6.6, "onset_above_band_gap_eV": 0.05, "onset_of_direct_absorption_at_10_per_μm_eV": 6.83, "direct_absorption_at_589_nm_per_μm": 0, "efficiency_of_an_ideal_solar_cell_0.5_μm_thick_by_direct_absorption_percent": 0.0}, "ground_state": {"method": "r²SCAN", "program": "dft", "energy_above_hull_meV_per_atom": 31, "magnetic_order": "none"}, "notes_on_the_results": {"notes": ["Every transition is moved up by 0.76 eV, which makes the least direct gap 6.58 eV, as in HSE06. The band gap in HSE06 is 6.54 eV, and without phonons nothing is absorbed between the two.", "The transition across r²SCAN's least direct gap, at the zone-boundary point k = (0, 0, 0.5), is allowed: its Kane energy 2|p|²/m is 1.62 eV, as a mean over polarisations (0.00 along a, 4.9 along b and 0.00 along c). Another strong transition lies only 0.06 eV higher, and isn't counted.", "Some polarisation reaches 1 per μm at 6.58 eV, and at 6.78 eV all of them do, a spread of 0.19 eV. By axis, it is first reached at 6.78 eV along a, 6.58 eV along b and 6.62 eV along c.", "Up to 14 eV, the mean ε₂, smoothed by 0.1 eV, has peaks of 2.7 at 8.2 eV and 2.8 at 13.1 eV.", "The remaining notes are on the crystal's structure and ground state.", "The crystal's relaxation began in space group P-1 with 12 atoms in the primitive cell, and ended within 0.03 Å of the higher symmetry of space group Pmmn."]}, "run_times": {"this_property": ["HSE06 single point with band energies (12 atoms, 36 k-points, bands at 7 k-points): 11 s on 16 vCPUs (Intel Xeon).", "r²SCAN single point with independent-particle optics (12 atoms, 96 k-points, 48-point k-mesh for the optics, 65 bands, k·p interpolation between the k-points): 41 s on 4 vCPUs (Intel Xeon).", "r²SCAN single point with independent-particle optics (12 atoms, 96 k-points, 1 k-point for the optics, 29 empty bands): 11 s on 4 vCPUs (Intel Xeon).", "Together these used 6.4 vCPU-minutes."]}}